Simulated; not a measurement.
{"reaction": "CoCp(CO)(PH3) → CoCp(PH3) + CO", "what": "Loss of CO from carbonyl(cyclopentadienyl)(phosphine)cobalt as a neutral molecule, in the gas", "ligands": {"Cp": "cyclopentadienyl", "CO": "carbonyl", "PH3": "phosphine"}, "about": "Each species is calculated as one uncharged molecule in vacuum, in its lowest form found, whatever its form in a real solid, liquid or vapour. Molecules are chosen to fill series, and some have never been made.", "series": ["Loss of CO from MCp(CO)(PH3) as a neutral molecule, in the gas", "Loss of CO from CoCp(CO)Z (Z neutral) as a neutral molecule, in the gas"], "method": {"program": "The DFT code, in Gaussian basis sets, with all electrons and scalar relativity (X2C).", "structures": "Shapes, conformers and spins were searched with the learned potential OrbMol-v2. The lowest few of each spin were then relaxed in PBE0-D3(BJ), which also gave the harmonic vibrations. That used x2c-TZVPPall on C and H, and the energies' basis on other atoms.", "energies": "Single points on those structures, each with a search for lower electronic states, in x2c-TZVPPall (quadruple zeta from K on) with added diffuse functions, and with no counterpoise correction. Open shells are unrestricted, and so is a singlet where that lowers it. Each species has the spin that is lowest in ωB97M-V, which is the main method. ωB97M(2) is a double hybrid. Its second-order term can fail badly for a partly filled d shell, above all in the first row.", "CCSD(T)": "On restricted Hartree–Fock orbitals, in x2c-TZVPPall, plus MP2's change on going to x2c-QZVPPall with added diffuse functions. Hf to Hg instead have cc-pwCVTZ-PP and cc-pwCVQZ-PP, with core potentials. The valence is correlated, with any shells just under it, and the rest is frozen. It isn't extrapolated to a complete basis.", "thermal_terms": "An ideal gas at 1 bar, of rigid rotors with PBE0-D3(BJ)'s unscaled harmonic vibrations. The entropy of modes under about 100 cm⁻¹ is damped by Grimme's formula. Only one conformer counts, so entropies and free energies of floppy molecules are rough. All the methods share these terms, and the spin–orbit shift.", "charges_and_bond_orders": "Intrinsic charges and spin populations come from the DFT code's own form of intrinsic atomic orbitals, and bond orders are Wiberg–Mayer indices in similar orbitals.", "spin_orbit_coupling": "Only degenerate radicals' first-order lowering is counted, from their PBE0 orbitals, or for a free atom from the DFT code's built-in PBE atom."}, "check_against_measurements": "On 25 measured binding enthalpies of neutral ligands (mostly CO on transition metals, and amines and ethers on group 13), ωB97M-V is off by a mean of 13 kJ/mol (12%), and misses the marks that were set beforehand. Its changes between like molecules are 52% off, and 23 of the 27 clear ones have the right sign. The other methods' mean errors are PBE0-D3(BJ) 14% (a miss), r²SCAN-D4 17% (a miss), ωB97M(2) 27% (a miss), CCSD(T) 9.9% on 18. CCSD(T)'s leaves out 2 cases with a free Cu atom or opposed spins, withheld by a rule made after this check showed that such values can be far off.", "check_of_the_search": "Of 139 random reactions that were searched again, with 2.5 times the effort and other random starts, 0 of 263 species and 2 of 32 saddles came out over 4 kJ/mol lower. The largest fall in a barrier was 41 kJ/mol (13%). The reaction enthalpies moved by a mean of 0.1 kJ/mol (0.04%). That leaves out 1 whose repeat hadn't ended.", "doubts": ["Some of these results are doubtful; see the notes after them."], "products_less_reactants": {"enthalpy_at_298_K_kJ_per_mol": {"ωB97M-V": 104.6, "PBE0-D3(BJ)": 132.0, "r²SCAN-D4": 195.3, "ωB97M(2)": 305.9, "CCSD(T)": 178.6}, "agreement": "The 5 values agree on its sign. They span 201 kJ/mol, or 192% of ωB97M-V's.", "its_parts_kJ_per_mol": {"ωB97M-V electronic energy": 114.9, "spin–orbit shift": 0.0, "PBE0-D3(BJ) zero-point energy": -14.9, "heating to 298 K": 4.6}, "PBE0-D3(BJ)_entropy_at_298_K_J_per_mol_K": 172, "ωB97M-V_Gibbs_energy_at_1_bar_kJ_per_mol": {"298 K": 53, "500 K": 18, "700 K": -17}, "D3(BJ)_dispersion's_part_of_PBE0's_value_kJ_per_mol": 10.3}, "the_broken_bond_in_PBE0-D3(BJ)": {"ligand": "CO", "distances_Å": {"Co–C": 1.707}, "bond_order": 1.07, "relaxed_force_constant_N_per_m": 378, "ligand's_intrinsic_charge_e": -0.23, "ligand's_Bader_charge_e": -0.27, "electronic_energy_to_part_the_unrelaxed_fragments_kJ_per_mol": 168, "their_relaxation_afterwards_kJ_per_mol": {"the rest": -22, "the ligand": -4}}, "ceilings_on_the_rate": {"method": "A rough ceiling, as no path was searched: the equilibrium constant, times the rate at which the two products would rejoin if every collision of hard spheres 5 Å across did so, and at most kT/h. A barrier to rejoining, a change of spin or the need to line up makes the real rate lower, perhaps by powers of ten. It's the forward rate alone, in the high-pressure limit, so a small molecule at a reactor's pressure can be far slower, and a surface far faster. The rates aren't checked against measurements, and an error of 10 kJ/mol changes one 8-fold at 300 °C. The methods share their entropies, whose error can be tenfold too, and isn't in the spread.", "200 °C": {"log10_of_the_rate_per_s": {"ωB97M-V": 7.4, "PBE0-D3(BJ)": 4.4, "r²SCAN-D4": -2.6, "ωB97M(2)": -14.9, "CCSD(T)": -0.8}, "spread_across_methods_in_powers_of_ten": 22.2, "in_ωB97M-V": {"set_by": "the products' parting", "ΔH_kJ_per_mol": 105, "log10_of_the_prefactor_of_exp(−ΔH/RT)_per_s": 18.9}}, "300 °C": {"log10_of_the_rate_per_s": {"ωB97M-V": 9.4, "PBE0-D3(BJ)": 6.9, "r²SCAN-D4": 1.1, "ωB97M(2)": -9.0, "CCSD(T)": 2.6}, "spread_across_methods_in_powers_of_ten": 18.3, "in_ωB97M-V": {"set_by": "the products' parting", "ΔH_kJ_per_mol": 104, "log10_of_the_prefactor_of_exp(−ΔH/RT)_per_s": 18.8}}, "400 °C": {"log10_of_the_rate_per_s": {"ωB97M-V": 10.7, "PBE0-D3(BJ)": 8.6, "r²SCAN-D4": 3.7, "ωB97M(2)": -4.9, "CCSD(T)": 5.0}, "spread_across_methods_in_powers_of_ten": 15.6, "in_ωB97M-V": {"set_by": "the products' parting", "ΔH_kJ_per_mol": 103, "log10_of_the_prefactor_of_exp(−ΔH/RT)_per_s": 18.8}}}, "species": [{"species": "CoCp(CO)(PH3)", "name": "carbonyl(cyclopentadienyl)(phosphine)cobalt", "formula": "C6H8CoOP", "spin": "singlet", "spins_tried": ["singlet", "triplet"], "starts_relaxed": {"by the learned potential": 50, "by DFT, until clearly higher": 3}, "in_PBE0-D3(BJ)": {"bonds_to_the_centre": [{"ligand": "Cp", "count": 1, "binds": "by 5 of its 5 possible donor atoms", "distances_Å": {"Co–C": [2.055, 2.056, 2.065, 2.096, 2.096]}, "sum_of_those_bonds'_orders": 1.1, "ligand's_intrinsic_charge_e": -0.48}, {"ligand": "CO", "count": 1, "distances_Å": {"Co–C": 1.707}, "bond_order": 1.07, "relaxed_force_constant_N_per_m": 378, "ligand's_intrinsic_charge_e": -0.23}, {"ligand": "PH3", "count": 1, "distances_Å": {"Co–P": 2.092}, "bond_order": 0.66, "relaxed_force_constant_N_per_m": 210, "ligand's_intrinsic_charge_e": 0.19}], "angles_degrees": {"C–Co–Cp": [136], "C–Co–P": [92], "Cp–Co–P": [132]}, "centre's_charge_e": {"intrinsic": 0.52, "Bader": 0.43}, "dipole_moment_D": 2.46, "highest_filled_level_eV": -5.4, "orbital_gap_eV": 4.64, "zero_point_energy_kJ_per_mol": 319.3, "entropy_at_298_K_J_per_mol_K": 407, "strongest_harmonic_infrared_bands_[cm⁻¹,km/mol]": [[584, 63], [820, 53], [1054, 184], [2067, 989], [2407, 110]], "atoms_Å": "Co 0.000 0.000 0.000; C -1.199 -0.872 1.425; C -1.761 -1.127 0.144; C -0.779 -1.802 -0.607; C 0.367 -2.018 0.231; C 0.097 -1.466 1.495; H -1.693 -0.355 2.234; H -2.738 -0.826 -0.196; H -0.867 -2.113 -1.636; H 1.277 -2.514 -0.068; H 0.756 -1.458 2.348; C 0.949 0.507 -1.325; O 1.587 0.860 -2.213; P -0.063 1.941 0.776; H -1.296 2.633 0.871; H 0.348 2.176 2.112; H 0.675 2.985 0.178"}}, {"species": "CoCp(PH3)", "name": "(cyclopentadienyl)(phosphine)cobalt", "formula": "C5H8CoP", "spin": "triplet", "⟨S²⟩_in_ωB97M-V": 2.022, "spins_tried": ["singlet", "triplet"], "electronic_energies_of_other_low_spins_over_this_one_kJ_per_mol": {"broken-symmetry singlet (a mixture of spins, with ⟨S²⟩ = 1.00 in ωB97M-V)": {"ωB97M-V": 56.2, "PBE0-D3(BJ)": 53.4, "r²SCAN-D4": 50.4, "ωB97M(2)": 33.9}}, "starts_relaxed": {"by the learned potential": 46, "by DFT, until clearly higher": 4}, "in_PBE0-D3(BJ)": {"bonds_to_the_centre": [{"ligand": "Cp", "count": 1, "binds": "by 5 of its 5 possible donor atoms", "distances_Å": {"Co–C": [2.093, 2.132, 2.132, 2.2, 2.201]}, "sum_of_those_bonds'_orders": 0.93, "ligand's_intrinsic_charge_e": -0.75}, {"ligand": "PH3", "count": 1, "distances_Å": {"Co–P": 2.148}, "bond_order": 0.64, "relaxed_force_constant_N_per_m": 171, "ligand's_intrinsic_charge_e": 0.08}], "angles_degrees": {"Cp–Co–P": [139]}, "centre's_charge_e": {"intrinsic": 0.66, "Bader": 0.5}, "centre's_intrinsic_spin_population": 1.89, "dipole_moment_D": 2.58, "highest_filled_level_eV": -5.33, "orbital_gap_eV": 4.35, "zero_point_energy_kJ_per_mol": 291.1, "entropy_at_298_K_J_per_mol_K": 381, "strongest_harmonic_infrared_bands_[cm⁻¹,km/mol]": [[790, 46], [802, 62], [1024, 38], [1035, 179], [2403, 159]], "atoms_Å": "Co 0.000 0.000 0.000; C 2.011 -0.564 0.428; C 1.998 0.848 0.366; C 1.570 1.227 -0.934; C 1.319 0.049 -1.674; C 1.592 -1.070 -0.836; H 2.305 -1.157 1.281; H 2.266 1.518 1.167; H 1.456 2.237 -1.296; H 0.994 0.006 -2.703; H 1.549 -2.109 -1.125; P -1.517 1.258 0.854; H -2.101 1.016 2.123; H -2.742 1.547 0.203; H -1.141 2.596 1.099"}}, {"species": "CO", "name": "carbon monoxide", "formula": "CO", "smiles": "[C-]#[O+]", "spin": "singlet"}], "notes_on_the_results": {"doubts": ["ωB97M-V's reaction energy is 74 kJ/mol below CCSD(T)'s 189 (both electronic), so the main value is unsure.", "The reaction energy by ωB97M(2) lies 111 kJ/mol outside the range of ωB97M-V, PBE0-D3(BJ) and r²SCAN-D4. Either side may be wrong, as where one determinant describes a species badly.", "CCSD(T) is unsure for CoCp(CO)(PH3), whose T1 diagnostic is 0.045."]}, "run_times": ["search over shapes, conformers and spins, with the learned potential OrbMol-v2, 3 runs (2 to 17 atoms): 11 to 187 s each on 4 vCPUs (AMD EPYC, Intel Xeon).", "PBE0-D3(BJ) relaxations and vibrations, in the DFT code, 2 runs (15 to 17 atoms): 1,377 to 1,502 s each on 8 vCPUs (AMD EPYC).", "single points in four functionals, with PBE0's charges and bond orders, in the DFT code, 3 runs (15 to 17 atoms): 358 to 799 s each on 8 vCPUs (AMD EPYC).", "PBE0-D3(BJ) relaxations and vibrations, in the DFT code (2 atoms): 6 s on 4 vCPUs (AMD EPYC).", "single points in four functionals, with PBE0's charges and bond orders, in the DFT code (2 atoms): 9 s on 4 vCPUs (AMD EPYC).", "CCSD(T) in a triple-zeta basis, and MP2 in a quadruple-zeta one, in the DFT code (17 atoms): 1,016 s on 16 vCPUs (AMD EPYC).", "CCSD(T) in a triple-zeta basis, and MP2 in a quadruple-zeta one, in the DFT code, in which at least one calculation stopped for want of memory (15 atoms): 385 s on 16 vCPUs (AMD EPYC).", "CCSD(T) in a triple-zeta basis, and MP2 in a quadruple-zeta one, in the DFT code (15 atoms): 1,552 s on 32 vCPUs (AMD EPYC).", "CCSD(T) in a triple-zeta basis, and MP2 in a quadruple-zeta one, in the DFT code (2 atoms): 3 s on 4 vCPUs (AMD EPYC).", "PBE0-D3(BJ) single points of the two unrelaxed fragments, in the DFT code (15 atoms): 33 s on 4 vCPUs (AMD EPYC)."]}